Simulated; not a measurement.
{"formula": "Cs2NaLaCl6", "space_group": "Fm-3m", "property": "orbital make-up of the electronic states", "method": {"name": "r²SCAN+rVV10, with Löwdin's projections of the states", "program": "our DFT code", "known_error": "In our tests on 61 crystals, our DFT code and VASP agreed within 0.05 eV on a centre and 1 point on a share nine times in ten, but another choice of orbitals often changes a share by 10 to 60% of itself, and typically moves a centre by 0.1 eV, or by 0.3 for an early metal's d and 0.7 for a metal's p."}, "notes": ["Our DFT code projects the states on free atoms' orbitals, made orthogonal by Löwdin's method, and our own script averages over energy, so counts and shares are approximate.", "A shell's centre is the mean energy of the middle 80% of its filled states, over all its element's atoms, and its marks are the means around their 10% and 90% points. Its count includes its share of the bonds, so a formally empty shell has one too.", "Energies are from the valence-band top, and states are counted down to −12 eV, or −17 for Cs 5p, La 5d and Cl 3p. A shell may have gaps between its marks, so its centre is a mean and needn't be a level. Weight in a distant band can pull a mark far out, and the centre too.", "The shares of the highest filled and the lowest empty state are means over any states that are degenerate with them. Those within 0.3 eV can differ, since a flatter band nearby can outweigh that state.", "The rest of the states lies in shells that aren't named, such as most elements' outer s, or in no orbital, as between the atoms. Most metals' empty p shells aren't projected on, so their neighbours' counts and shares take in part of that weight.", "The empty d shell of Cs isn't projected on, so the other atoms' shares take in part of that weight.", "The d shell of La is wide enough to take in part of the neighbours' states, so its weight in the filled states can be too high.", "The f shell of La is empty in the free atom, so its count is mixed in from other states, and its weight in the filled states depends much on the projection.", "r²SCAN puts the empty f levels of La too low, so their share of the lowest empty states can be too high.", "These states are calculated without spin–orbit coupling, which would split Cs 5p.", "The remaining notes are on the crystal's structure and ground state.", "The gap of a halide in r²SCAN+rVV10 is typically 25 to 35% too narrow, by our tests."], "structure": {"cell": {"a": 10.897}, "sites": [["Cs", "8c", 0.25, 0.25, 0.25], ["Na", "4a", 0, 0, 0], ["La", "4b", 0.5, 0.5, 0.5], ["Cl", "24e", 0.2471, 0, 0]], "relaxed_in": "r²SCAN+rVV10", "starting_structure": "a calculated one from the Materials Project"}, "values": {"filled_shells": {"Cs 5p": {"electrons_per_atom": 6.0, "centre_eV": -5.94, "lower_mark_eV": -6.0, "upper_mark_eV": -5.9}, "La 5d": {"electrons_per_atom": 1.6, "centre_eV": null, "lower_mark_eV": null, "upper_mark_eV": -0.9}, "La 4f": {"electrons_per_atom": 0.2, "centre_eV": -0.54, "lower_mark_eV": -1.1, "upper_mark_eV": -0.3}, "Cl 3p": {"electrons_per_atom": 5.6, "centre_eV": -0.84, "lower_mark_eV": -1.7, "upper_mark_eV": -0.2}}, "shares_within_0.3_eV_of_the_valence_band_top_percent": {"Cl 3p": 98, "La 4f": 1, "the rest": 1}, "shares_within_0.3_eV_of_the_conduction_band_bottom_percent": {"La 4f": 96, "Cl 3p": 2, "the rest": 2}, "shares_of_the_highest_filled_state_percent": {"Cl 3p": 100}, "shares_of_the_lowest_empty_state_percent": {"La 4f": 98, "the rest": 2}}, "ground_state": {"method": "r²SCAN+rVV10", "program": "our DFT code", "energy_above_hull_meV_per_atom": 17, "magnetic_order": "none"}, "notes_on_the_results": {"notes": ["Part of La 5d lies far down, among the s bands, which pull its lower mark down to −13.1 eV, and can pull its centre too, which comes out at −3.08 eV, so neither is given as a value.", "The highest energy at which Cs 5p holds most of the states is −5.88 eV, and the next band begins 3.60 eV above that."]}, "run_times": {"this_property": ["Our DFT code, r²SCAN+rVV10 single point with density of states (10 atoms, 4×4×4 k-mesh, 9×9×9 k-mesh for the density of states): 9 s on 16 vCPUs (AMD EPYC)."]}}